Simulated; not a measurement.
{"formula": "Mn2HfSe6", "space_group": "C2/m", "property": "phonon spectrum", "method": {"name": "harmonic phonons by finite displacements in r²SCAN+rVV10", "program": "The DFT code for the forces and phonopy 4.13 for the interpolation, with our own scripts for the force constants and sums", "known_error": "In our tests of r²SCAN on magnetic insulators, mostly with a U, the highest optical frequency at Γ, without any longitudinal shift, was typically 1% from the measured one and at worst 35% (17 crystals), and the entropy, which lacks the spins' part, up to 22% too low (4)."}, "notes": ["The force constants are from frozen waves at 6 distinct wavevectors, on a superlattice that is at least 7 Å across. The softest waves were calculated again with more k-points.", "The band gap in r²SCAN+rVV10 is too small for Born charges, so the LO–TO splitting is left out near Γ, and the top of each band of modes may be too low. So may the highest frequency, and any gap between the bands may be too wide or not be real.", "The sums over the modes are given whether or not the crystal survives to each temperature, and leave out anharmonicity, thermal expansion and the spins' part.", "An instability between the calculated wavevectors could be missed, as could a weak one to a uniform strain.", "The Debye temperature is that of a Debye spectrum with the same mean frequency, and can lie far from the usual one, which rests on the sound waves.", "The dispersion's lines are in the reciprocal axes of the conventional cell, and run from Γ up to the wave that doubles the primitive cell. A point with * is interpolated, which is least sure for the lowest branches, and can make a real mode imaginary. On a superlattice under 10 Å across, a low mode with * can be off by half or more, as one was in our test of HfVGe. Without the LO–TO splitting, its longitudinal modes may be too low at ζ = 0, and any interpolated point is less sure.", "Wavevectors q are in the reciprocal axes of the conventional cell.", "The values leave out spin–orbit coupling.", "The remaining notes are on the crystal's structure and ground state.", "r²SCAN+rVV10 can choose the wrong magnetic order, or give one to a crystal that really has none."], "caution": "Some of these results are doubtful; see the notes after them.", "structure": {"cell": {"a": 13.764, "b": 3.631, "c": 8.472, "beta": 106.5}, "sites": [["Mn", "4i", 0.332, 0, 0.6701], ["Hf", "2a", 0, 0, 0], ["Se", "4i", 0.1503, 0, 0.521], ["Se", "4i", 0.1987, 0, 0.1457], ["Se", "4i", 0.478, 0, 0.2144]], "relaxed_in": "r²SCAN+rVV10", "starting_structure": "a calculated one from the Alexandria database"}, "values": {"has_imaginary_modes": false, "highest_frequency_cm-1": 288, "optical_frequencies_at_gamma_cm-1": [58, 58, 83, 89, 89, 114, 122, 143, 144, 145, 152, 154, 168, 176, 181, 184, 200, 204, 215, 222, 250, 258, 276, 287], "frequencies_at_zone_boundary_cm-1": {"q = (1, 0, 1/2)": [20, 24, 42, 52, 58, 75, 85, 89, 113, 124, 144, 144, 144, 154, 155, 170, 175, 179, 183, 200, 203, 213, 224, 252, 258, 276, 288], "q = (0, 0, 1/2)": [28, 37, 38, 51, 62, 75, 84, 86, 115, 122, 143, 144, 151, 152, 154, 167, 169, 180, 193, 204, 215, 216, 222, 259, 260, 278, 280], "q = (1, 0, 0)": [31, 35, 36, 49, 63, 73, 88, 91, 117, 121, 143, 143, 152, 153, 153, 166, 169, 178, 191, 203, 208, 215, 221, 256, 264, 277, 281], "q = (1/2, 1/2, 0)": [59, 61, 90, 92, 97, 113, 117, 130, 133, 141, 145, 147, 147, 158, 164, 170, 173, 176, 188, 199, 204, 226, 229, 240, 252, 270, 274], "q = (1/2, 1/2, 1/2)": [59, 61, 91, 94, 103, 115, 116, 125, 127, 141, 145, 147, 147, 159, 165, 170, 173, 177, 188, 199, 204, 227, 229, 242, 251, 268, 274]}, "dispersion_cm-1": {"(ζ, 0, 0)": {"ζ = 0": [0, 0, 0, 58, 58, 83, 89, 89, 114, 122, 143, 144, 145, 152, 154, 168, 176, 181, 184, 200, 204, 215, 222, 250, 258, 276, 287], "ζ = 1/2*": [16, 23, 39, 49, 55, 84, 88, 89, 115, 122, 142, 144, 147, 153, 155, 166, 174, 177, 189, 200, 207, 215, 222, 255, 259, 276, 285], "ζ = 1": [31, 35, 36, 49, 63, 73, 88, 91, 117, 121, 143, 143, 152, 153, 153, 166, 169, 178, 191, 203, 208, 215, 221, 256, 264, 277, 281]}, "(0, ζ, 0)": {"ζ = 0": [0, 0, 0, 58, 58, 83, 89, 89, 114, 122, 143, 144, 145, 152, 154, 168, 176, 181, 184, 200, 204, 215, 222, 250, 258, 276, 287], "ζ = 1/2*": [59, 61, 90, 91, 101, 108, 119, 131, 133, 139, 145, 145, 149, 158, 164, 170, 172, 176, 190, 197, 205, 227, 229, 243, 248, 272, 273], "ζ = 1": [31, 35, 36, 49, 63, 73, 88, 91, 117, 121, 143, 143, 152, 153, 153, 166, 169, 178, 191, 203, 208, 215, 221, 256, 264, 277, 281]}, "(0, 0, ζ)": {"ζ = 0": [0, 0, 0, 58, 58, 83, 89, 89, 114, 122, 143, 144, 145, 152, 154, 168, 176, 181, 184, 200, 204, 215, 222, 250, 258, 276, 287], "ζ = 1/4*": [17, 24, 38, 49, 56, 83, 87, 88, 114, 121, 143, 144, 146, 154, 155, 166, 174, 179, 190, 202, 209, 215, 222, 254, 259, 277, 284], "ζ = 1/2": [28, 37, 38, 51, 62, 75, 84, 86, 115, 122, 143, 144, 151, 152, 154, 167, 169, 180, 193, 204, 215, 216, 222, 259, 260, 278, 280]}}, "density_of_states": {"bin_width_cm-1": 20, "percent_of_modes": [0, 2, 7, 4, 9, 7, 7, 16, 14, 8, 4, 6, 7, 7, 1]}, "mean_frequency_cm-1": 157, "mean_frequency_by_element_cm-1": {"Mn": 211, "Hf": 102, "Se": 149}, "debye_temperature_of_the_mean_frequency_K": 302, "widest_gap_cm-1": 0, "zero_point_energy_meV_per_atom": 29.3, "vibrational_free_energy_meV_per_atom": {"50 K": 29, "100 K": 24, "200 K": 4, "298 K": -28, "600 K": -167, "1000 K": -412}, "vibrational_entropy_J_per_K_mol_atoms": {"50 K": 4.1, "100 K": 12.5, "200 K": 26.1, "298 K": 35.3, "600 K": 52.2, "1000 K": 64.9}, "isochoric_heat_capacity_J_per_K_mol_atoms": {"50 K": 7.7, "100 K": 16.4, "200 K": 22.1, "298 K": 23.6, "600 K": 24.6, "1000 K": 24.8}, "isochoric_specific_heat_at_298_K_J_per_g_K": 0.279, "mean_on_site_force_constant_N_per_m": {"Mn": 160, "Hf": 147, "Se": 116}, "rms_displacement_along_one_axis_at_298_K_Å": {"Mn": 0.095, "Hf": 0.103, "Se": 0.098}, "rms_displacement_along_one_axis_at_0_K_Å": {"Mn": 0.044, "Hf": 0.036, "Se": 0.042}, "rms_displacement_by_axis_at_298_K_Å": {"Mn": {"a": 0.106, "b": 0.085, "c": 0.099}, "Hf": {"a": 0.115, "b": 0.083, "c": 0.111}, "Se": {"a": 0.104, "b": 0.09, "c": 0.101}}}, "ground_state": {"method": "r²SCAN+rVV10", "program": "dft", "energy_above_hull_meV_per_atom": 26, "magnetic_order": "antiferromagnetic"}, "notes_on_the_results": {"notes": ["With so small a gap the electrons are smeared by 0.15 eV, as a metal's are, which can put some of them across it.", "The zone's boundary is listed only where a wave doubles the cell. The softest mode there has 61% of its kinetic energy on Se, 25% on Hf and 15% on Mn.", "The spectrum has no gap wider than 6 cm⁻¹.", "The displacements are rough, since they rest on long waves that slide layers, chains or molecules past one another.", "The forces are those of its calculated antiferromagnetic order at 0 K.", "The remaining notes are on the crystal's structure and ground state.", "The ground state's band edges weren't searched for again with spin–orbit coupling, so its gap with that may be too wide.", "Calculated moments can open a gap as narrow as this crystal's in one that is really a metal, as r²SCAN's do in TaSe₂, though a real gap may also be wider."]}, "run_times": {"this_property": ["r²SCAN+rVV10 single point, 92 runs (spin-polarised): from 50 s (18 atoms, 144 k-points) to 7.2 min (36 atoms, 180 k-points) on 16 vCPUs, summing to 4.7 h.", "phonopy, phonon spectrum and thermal properties from given force constants (9 atoms): 2 s on 4 vCPUs (AMD EPYC).", "phonopy, phonon density of states from given force constants (9 atoms): 2 s on 4 vCPUs (AMD EPYC).", "phonopy, phonon dispersion from given force constants (9 atoms): 1 s on 4 vCPUs (AMD EPYC).", "Together these used 74 vCPU-hours."]}}